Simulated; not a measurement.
{"formula": "Cu2ZnSiS4", "space_group": "Pmn2_1", "property": "vacancy", "of": {"defect": "S vacancy", "site": ["S", "2a", 0, 0.6803, 0.3405], "charge": 0}, "method": {"name": "r²SCAN supercell, relaxed in a fixed cell", "program": "dft", "known_error": "In 25 pure metals the vacancy's energy was 0.3 eV from the measured one on average and up to 1.1 eV off, and five vacancies other than O's in compounds with a gap were 0.2 to 1.1 eV too low; no alloy or metallic compound was checked, and of magnetic compounds only two oxides, whose O vacancies were 0.3 and 0.9 eV too high."}, "notes": ["It is in a supercell of 64 atoms that repeats every 11.5 Å.", "In the compound the chemical potential of S is at most its element's, and wherever it is lower, the vacancy costs less by as much.", "Only the neutral defect was calculated, though in a crystal with a gap a charged one may cost less.", "An element's sites are numbered in the order in which the structure lists them.", "The remaining notes are on the crystal's structure and ground state.", "r²SCAN puts Cu's and Ag's filled d levels too high, so such a compound's gap is typically 0.6 to 1.1 eV too narrow, and can close."], "values": {"formation_energy_with_its_atom_put_in_its_element_eV": 3.03, "the_same_with_no_atom_moved_eV": 3.91, "element_as": "orthorhombic S₈ (space group Fddd)", "change_of_net_moment_muB": 0.0}, "structure": {"cell": {"a": 7.311, "b": 6.411, "c": 6.116}, "sites": [["Cu", "4b", 0.248, 0.1718, 0], ["Zn", "2a", 0, 0.3482, 0.4907], ["Si", "2a", 0, 0.6703, 0.9897], ["S", "2a", 0, 0.3554, 0.8739], ["S", "2a", 0, 0.6803, 0.3405], ["S", "4b", 0.2371, 0.8341, 0.8712]], "relaxed_in": "r²SCAN", "starting_structure": "a measured one from the Crystallography Open Database"}, "ground_state": {"method": "r²SCAN", "program": "dft", "energy_above_hull_meV_per_atom": 0, "magnetic_order": "none"}, "notes_on_the_results": {"notes": ["Of the sites that DFT relaxed, the cheapest is S2.", "Relaxing moves the nearest atoms: 1 Si by 0.35 Å inwards; 2 Cu by 0.92 Å inwards on average; 1 Zn by 0.22 Å inwards. The distances that shorten by 0.4 Å or more, to under 3.6 Å, are 1 Cu–Cu from 3.68 to 2.43 Å, 2 Cu–Zn from 3.59 to 2.66 Å, 2 Cu–Si from 3.76 to 2.60 Å and 2 Cu–S from 3.85 to 3.35 Å.", "The crystal's gap in r²SCAN is 1.79 eV, and the vacancy leaves 2.0 empty states in it, about 0.9 eV above the valence band. Its filled levels lie in the valence band or near it, so any electrons that it frees lie that low, which doesn't rule out a deep donor.", "A learned potential (PET-OMat) gave DFT its first guesses. It also pushed the atoms around this vacancy to look for other minima, and the lowest that it reached in that way led DFT to the form that counts. Such a search can miss a still lower one. Also relaxed: S1 from a pushed guess, 0.05 eV higher (its largest move is Cu's 0.97 Å and its shortest new contact is Cu–Cu at 2.43 Å); S2 from its first guess, 0.09 eV higher (its largest move is Zn's 0.71 Å and its shortest new contact is Si–Zn at 2.62 Å); S1 from its first guess, 0.16 eV higher (its largest move is Zn's 0.62 Å and its shortest new contact is Si–Zn at 2.67 Å); S3 from a pushed guess, 0.38 eV higher; S3 from its first guess, 0.43 eV higher."]}, "run_times": {"this_property": ["The learned potential PET-OMat, relaxations of a supercell with a vacancy (63 atoms, 3 defect positions): 72 s on 16 vCPUs (AMD EPYC).", "r²SCAN relaxation in a fixed cell, 10 runs (8 k-points): from 80 s (63 atoms, 4 steps) to 12 min (63 atoms, 19 steps) on 16 vCPUs (AMD EPYC), summing to 44 min.", "r²SCAN single point, 24 runs (63 atoms): from 35 s (8 k-points) to 2.5 min (8 k-points, spin-polarised) on 16 vCPUs (AMD EPYC), summing to 38 min.", "r²SCAN single point, 2 runs (16 atoms): 9 s (32 k-points) and 14 s (64 k-points) on 4 vCPUs (AMD EPYC).", "Together these used 22 vCPU-hours.", "Its runs, timed or not, include those on the perfect crystal, but not any shared ones behind its element's energy."]}}